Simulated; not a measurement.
{"step": "SiFCH3* → CH3* + SiF*", "face": "ZrSi₂(021)", "about": "Part of a network of reactions for the thermal atomic layer deposition of ZrSi2 on itself. The slab was cut from the crystal at rev-vdW-DF2's lattice (a = 3.698, b = 14.789, c = 3.674 Å), and is 8.9 Å thick, with its lowest 56% of atoms held and Si outermost. In rev-vdW-DF2 it had the lowest surface energy, by only 2.8%, of 36 endings of 9 low-index faces that aren't polar, each in its smallest cell, at chemical potentials midway between those of the film's equilibria with its two neighbouring solids. In rev-vdW-DF2's tests of this slab with Cl, CO and an adatom, a finer k-mesh than the energies' moved an energy of adsorption by up to 0.02 eV (1.3%), a wider cell (where the site was the same) by 0.03 eV (2.3%), and more held layers by 0.10 eV (7.1%), where the percentages are of those energies' mean size. By rev-vdW-DF2's static energies this ending would take up more Si even at the film's Si-poor limit, so a lone fragment here binds to a face that would probably be partly covered.", "method": "Plane-wave PAW DFT in our DFT code. rev-vdW-DF2 made the structures and vibrations, from starts that learned potentials proposed, and r²SCAN+rVV10, optB88-vdW and RPBE are single points on those structures. optB88-vdW is close kin to rev-vdW-DF2, so their agreement shows little, and RPBE has no dispersion, so it binds large fragments too weakly. A star marks what is adsorbed. Each fragment is alone in its cell on a clean face, where a film that grows is crowded and rough. Energies are electronic, with no zero-point energy unless they say so. The slab is Zr18Si36, with its lowest 30 atoms held, in a cell of 0.92 nm² by 25 Å, with a dipole correction. Its k-mesh is 2×2 shifted for structures and 3×3 for energies, which are extrapolated from a Gaussian smearing of 0.2 eV. Each energy had a search for lower electronic states. rev-vdW-DF2's also tested for a magnet, and the other methods have spin only where it found one. Wavenumbers are with the slab held still, so by the reduced mass the stretch of a bond to one of its atoms is too low, by up to about half where that atom is much the lighter. Reactants and products are each at their lowest found, and apart, from runs that aren't among those timed here. Atoms count as bonded within 1.22 times the sum of their covalent radii plus 0.1 Å, and hollows of different stacking aren't told apart.", "search": "The learned potential PET-MAD began 18 scans and 40 guesses with the bonds half made, and refined the lowest, which it also tried at 24 other places. Another learned potential climbed from 32 copies of the lowest tops. DFT tried 3 of the lowest paths, and a lower one may exist. Moves between sites and conformers are taken to be faster than the step. One calculator jumped between all these structures, which is the likely cause of any warning on its trajectory's energy.", "known_errors": ["Against 15 barriers of small molecules on Ru, Rh, Ir and NiAl, derived from measurements (three are those of functionals that match molecular beams, one of them RPBE), the mean absolute error was 0.41 eV (46% of the mean size) in rev-vdW-DF2, 0.50 (55%) in r²SCAN+rVV10, 0.35 (39%) in optB88-vdW and 0.16 (18%) in RPBE. On average rev-vdW-DF2 put the 7 from the gas 0.56 eV (77%) too low, the 5 splittings on the surface 0.29 eV (31%) too low and the 3 recombinations 0.28 eV (22%) too high. In rev-vdW-DF2, 29 differences between them of over 0.2 eV (0.87 on average) were 58% off, and 86% had the right sign. So rev-vdW-DF2 missed our pass mark (0.2 eV and 25%, with differences under 50% off and 85% right in sign). RPBE met it. Trends between faces are barely tested. No measured case had a halogen, a precursor or a large ligand, or was on Mo or a silicide.", "A random 162 steps were searched again on PET-MAD alone, about three times as hard and from another seed. In rev-vdW-DF2 its top was over 0.1 eV lower (about 14% of a typical barrier) in 24, and that much higher in 11. Only 10 of the lower ones were converged saddles that lead to the products, and those were at most 0.5 eV lower.", "As a test of the program alone, VASP made r²SCAN+rVV10 single points on the same structures for 1099 steps of smaller fragments without spin. Its barriers differed from our DFT code's by a mean 0.004 eV (0.6% of their mean size), and by at most 0.03."], "outcome": "The top is a saddle that was converged on DFT's forces, with a negative curvature along its mode. DFT relaxations from its two sides gave the structures before and after it. Those could stop at 0.05 eV/Å, so either may be a shelf and no true minimum.", "top_above_the_reactants_eV": {"rev-vdW-DF2": 1.32, "r²SCAN+rVV10": 1.42, "optB88-vdW": 1.39, "RPBE": 1.47, "range": "0.15 eV, 11% of their mean size (0.10 eV without RPBE)"}, "reaction_energy_eV": {"rev-vdW-DF2": -0.55, "r²SCAN+rVV10": -0.57, "optB88-vdW": -0.43, "RPBE": -0.39, "range": "0.18 eV, 37% of their mean size (0.14 eV without RPBE)", "signs": "agree"}, "rates": {"about": "By transition-state theory, at kT/h over the highest in free energy of the top and the two sides, with no tunnelling, diffusion or count of equivalent paths. Where two fragments meet, a constant is per site, and is to be multiplied by both coverages. The adsorbate's atoms vibrate harmonically on a rigid slab, with imaginary modes and those under 50 cm⁻¹ raised to that, which understates the entropy of what is loosely bound.", "°C": [200, 300, 400], "forward": {"rev-vdW-DF2_zero_point_change_to_the_top_eV": -0.03, "rev-vdW-DF2_prefactor_over_the_top_at_300_°C_per_s": "1.1e+12", "log10_rate_constant_per_s": {"rev-vdW-DF2": [-1.7, 0.7, 2.4], "r²SCAN+rVV10": [-2.7, -0.1, 1.7], "optB88-vdW": [-2.4, 0.1, 1.9], "RPBE": [-3.3, -0.6, 1.3], "range": [1.6, 1.3, 1.1], "range_without_RPBE": [1.0, 0.8, 0.7]}}, "backward": {"rev-vdW-DF2_zero_point_change_to_the_top_eV": -0.01, "rev-vdW-DF2_prefactor_over_the_top_at_300_°C_per_s": "3.3e+12", "log10_rate_constant_per_s": {"rev-vdW-DF2": [-7.2, -3.8, -1.3], "r²SCAN+rVV10": [-8.5, -4.8, -2.2], "optB88-vdW": [-6.7, -3.3, -1.0], "RPBE": [-7.1, -3.6, -1.2], "range": [1.8, 1.5, 1.2], "range_without_RPBE": [1.8, 1.5, 1.2]}}}, "in_rev-vdW-DF2": {"apart": {"SiFCH3*": "Si to 2 Si", "CH3*": "C to 1 Si and 1 Zr; H to 1 Zr", "SiF*": "Si to 3 Si and 2 Zr"}, "along_the_path": {"before": {"eV_against_the_top_on_the_structures_mesh": -1.21, "parting_C1–Si5_Å": 1.88, "bonded": "Si to 2 Si and 2 Zr"}, "top": {"eV_against_the_top_on_the_structures_mesh": 0.0, "parting_C1–Si5_Å": 2.21, "bonded": "C to 1 Si; Si to 2 Si and 1 Zr"}, "after": {"eV_against_the_top_on_the_structures_mesh": -1.03, "parting_C1–Si5_Å": 3.05, "bonded": "C to 1 Si and 1 Zr; H to 1 Zr; Si to 2 Si and 2 Zr"}}, "at_the_top": {"bonds_to_the_slab_Å": {"C1–Si(s)": [2.16], "Si5–Si(s)": [2.37, 2.43], "Si5–Zr(s)": [2.62]}, "own_bonds_Å": {"C1–H2": 1.11, "C1–H3": 1.11, "C1–H4": 1.1, "C1–Si5": 2.21, "Si5–F6": 1.62}, "bader_charge_e": -0.5, "bader_charges_e": {"C1": -0.72, "H2": 0.07, "H3": 0.06, "H4": 0.05, "Si5": 0.9, "F6": -0.86}, "work_function_eV": {"clean": 4.95, "with_it": 4.67}, "d_band_centre_of_the_bonded_atoms_when_clean_eV": 1.29, "largest_move_of_a_slab_atom_Å": 0.17, "wavenumbers_cm-1": "197i 89 106 145 188 258 283 314 375 602 710 808 1197 1363 1371 2885 2917 3030", "structure_Å": "C1 0.00 0.00 1.59; H2 0.06 1.06 1.28; H3 0.89 -0.10 2.24; H4 -0.91 -0.17 2.18; Si5 0.63 -2.05 1.03; F6 0.40 -2.49 2.57; Si(s) -0.34 -0.42 -0.50; Zr(s) 0.21 -3.10 -1.34; Si(s) 2.79 -2.44 0.15"}}, "run_times": ["a search for a fragment's poses with the learned potential PET-MAD (60 atoms): 277 s on 16 vCPUs (AMD EPYC).", "a search for a step's saddles with the learned potential PET-MAD (60 atoms): 347 s on 16 vCPUs (AMD EPYC).", "rev-vdW-DF2 search for a saddle and its ends in our DFT code, with the learned potential PET-MAD choosing the steps (60 atoms): 484 s on 16 vCPUs (AMD EPYC).", "rev-vdW-DF2 relaxation of a slab in our DFT code (54 atoms): 18 s on 16 vCPUs (AMD EPYC).", "rev-vdW-DF2 single point on a slab in our DFT code, with a search for lower electronic states, 3 runs (54 to 60 atoms): 11 to 104 s each on 16 vCPUs (AMD EPYC).", "r²SCAN+rVV10 single point on a slab in our DFT code, with a search for lower electronic states, 2 runs (54 to 60 atoms): 105 to 218 s each on 16 vCPUs (Intel Xeon).", "optB88-vdW single point on a slab in our DFT code, with a search for lower electronic states, 2 runs (54 to 60 atoms): 22 to 50 s each on 16 vCPUs (AMD EPYC, Intel Xeon).", "RPBE single point on a slab in our DFT code, with a search for lower electronic states, 2 runs (54 to 60 atoms): 16 to 31 s each on 16 vCPUs (AMD EPYC).", "searches for saddles and their ends with a learned potential, and not DFT (60 atoms): 22 s on one shared H100.", "rev-vdW-DF2 force constants of an adsorbate by finite differences in our DFT code (60 atoms): 264 s on 16 vCPUs (AMD EPYC)."]}